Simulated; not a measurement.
{"formula": "Ba2LuCrO6", "space_group": "Fm-3m", "property": "electric field gradients and quadrupole couplings", "method": {"name": "r²SCAN+U (U = 1 eV on Cr)", "program": "dft", "known_error": "In our tests on 74 crystals, none a known magnet or with a U, 83 quadrupole couplings lay typically 10% from the measured ones, but small ones can be far off, and in four salts with nearly degenerate d orbitals Fe's Mössbauer splittings were mostly 1.6 to 3 times too large."}, "notes": ["The gradients are for atoms at rest. Vzz is the tensor's principal value of largest size. A coupling is the size of eQVzz/h, for the isotope's tabulated quadrupole moment Q (Stone, IAEA, INDC(NDS)-0833, 2021).", "Spin–orbit coupling is left out, which can move the gradients at and beside Lu. In our tests it moved some heavy elements' by next to nothing, and Bi's in Bi₂Se₃ by over half.", "The gradients are those of the magnetic state, whose order, uneven filling of the orbitals or slight distortion can give a site a gradient or an asymmetry that the structure's symmetry forbids. Where it makes a site's atoms differ, the largest is given. An NQR line leaves out the hyperfine field of that order, which would split it.", "The remaining notes are on the crystal's structure and ground state.", "r²SCAN+U can choose the wrong magnetic order, or give one to a crystal that really has none."], "caution": "The crystal's structure or ground state is in some doubt; see the notes after the results.", "structure": {"cell": {"a": 8.152}, "sites": [["Ba", "8c", 0.25, 0.25, 0.25], ["Lu", "4a", 0, 0, 0], ["Cr", "4b", 0.5, 0.5, 0.5], ["O", "24e", 0.2687, 0, 0]], "relaxed_in": "r²SCAN+U (U = 1 eV on Cr)", "starting_structure": "a calculated one from the Alexandria database"}, "values": {"sites": {"Ba": {"Vzz_1e21_V_per_m2": -2.47, "asymmetry": 0.0, "isotope": "137Ba", "quadrupole_coupling_size_MHz": 14.1, "highest_NQR_line_MHz": 7.05}, "Lu": {"Vzz_1e21_V_per_m2": -1.29, "asymmetry": 0.0, "isotope": "175Lu", "quadrupole_coupling_size_MHz": 109, "highest_NQR_line_MHz": 23.3}, "Cr": {"Vzz_1e21_V_per_m2": -9.57, "asymmetry": 0.0, "isotope": "53Cr", "quadrupole_coupling_size_MHz": 34.7, "highest_NQR_line_MHz": 17.4}, "O": {"Vzz_1e21_V_per_m2": 3.72, "asymmetry": 0.64, "Vzz_axis": "along ⟨100⟩ (towards a neighbouring Cr)", "isotope": "17O", "quadrupole_coupling_size_MHz": 2.3, "highest_NQR_line_MHz": 0.647}}}, "ground_state": {"method": "r²SCAN+U", "program": "dft", "energy_above_hull_meV_per_atom": 82, "magnetic_order": "ferromagnetic"}, "notes_on_the_results": {"notes": ["By Löwdin's projections, O's p orbital along the axis of Vzz holds 1.59 electrons, and the two across it 1.66 each on average. These counts move charge from anions to cations, so they compare only between sites with like neighbours, and to about 0.03 electron. In our tests an imbalance of under 0.2 electron followed the gradient poorly.", "The remaining notes are on the crystal's structure and ground state.", "The electrons with a U may settle in several states, and this is the lowest that a search found in this cell.", "In our tests on oxides of tetravalent or pentavalent Cr, so narrow a gap in r²SCAN with a U was typically a quarter of HSE06's. So it may be several times too narrow, though the only one that we could set against measurement was too wide."]}, "run_times": {"this_property": ["r²SCAN+U single point with electric field gradients (10 atoms, 8×8×8 k-mesh, spin-polarised): 56 s on 4 vCPUs (Intel Xeon).", "r²SCAN+U single point (10 atoms, 8×8×8 k-mesh, spin-polarised): 66 s on 4 vCPUs (Intel Xeon).", "Together these used 8.1 vCPU-minutes."]}}